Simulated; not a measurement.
{"formula": "UN", "space_group": "Fm-3m", "property": "relaxed structure and ground state", "method": {"name": "revPBE", "program": "dft", "in_general": "The crystal is relaxed with density functional theory in a plane-wave PAW code, using revPBE, a GGA functional, with spin. DFT starts from a learned potential's guess (PET-MAD or PET-OMat) where that lies near the starting structure, and from the starting structure too where the guess goes far. A few collinear magnetic orders are tried wherever a moment survives, and the relaxation keeps the starting symmetry unless such an order lowers it. All this is at 0 K, for perfectly ordered crystals, without zero-point energy, spin–orbit coupling, a Hubbard U or long-range dispersion forces.", "caveats": ["The moments on uranium are the spins alone, without the orbital moment, which opposes the spin and is usually as large or larger. The real moments on uranium, and their order, may be quite different, and in many such metals they vanish.", "Spin–orbit coupling, which is left out, splits the 5f bands of uranium, and DFT can miss strong correlation in them, so the real states at the Fermi level may be quite different."]}, "notes": ["The moments on uranium are the spins alone, without the orbital moment, which opposes the spin and is usually as large or larger. The real moments on uranium, and their order, may be quite different, and in many such metals they vanish.", "Uranium has no stable isotope, so this crystal is radioactive."], "caution": "Some of these results are doubtful; see the notes after them.", "structure": {"cell": {"a": 4.889}, "sites": [["U", "4a", 0, 0, 0], ["N", "4b", 0.5, 0.5, 0.5]], "relaxed_in": "revPBE", "starting_structure": "a measured one from the Crystallography Open Database", "before_relaxation": {"space_group": "Fm-3m", "cell": {"a": 4.89}, "sites": [["U", "4a", 0, 0, 0], ["N", "4b", 0.5, 0.5, 0.5]]}}, "values": {"volume_Å3_per_atom": 14.61, "density_g_per_cm3": 14.32, "formation_energy_eV_per_atom": -1.176, "band_gap_eV": 0.0, "magnetic_order": "ferromagnetic", "net_spin_moment_μB_per_formula_unit": 1.39, "largest_atomic_spin_moment_μB": 1.13}, "measured": ["Measured at an unlisted temperature: a = 4.890 Å (Monatshefte für Chemie 110, 1109, 1979; COD 1537957). The relaxed volume is 0.1% smaller."], "notes_on_the_results": {"notes": ["Relaxed UN: space group Fm-3m, 2 atoms in the primitive cell, 14.61 Å³ per atom, 14.32 g/cm³", "Neighbours: U has 6 N at 2.44 Å and 12 U at 3.46 Å [UN₆ octahedron]. N has 6 U at 2.44 Å.", "Formation energy: −1.176 eV per atom, from α-U (space group Cmcm) and N₂ molecules.", "Magnetism: ferromagnetic, with a net moment of 1.39 μB per formula unit (μ₀M = 0.554 T). The pairs that N bridges at over 140° are U–N–U at 4.89 Å (180°). The moments within atomic spheres, whose radii are about 0.4 of each atom's shortest bond and so grow with it, are U 1.13, N −0.07 μB.", "This is the lowest state found from 15 collinear starts. On the structure relaxed from parallel spins, rougher runs with fewer k-points give the states these energies in meV per U, by the share of U–U pairs that are opposed: parallel, 0; 1/3 at 3.46 Å and 1/3 at 4.89 Å, +15.6; 1/4 at 3.46 Å and half at 4.89 Å, +16.5; half at 3.46 Å and all at 4.89 Å, +38. With each relaxed and with the full k-points, the best other state of short period lies 38 meV per U higher. An order that turns over less often, as with two layers up and two down, or unevenly, as with one spin in four, lies closer to parallel spins, at +16.9 meV per U with the full k-points, but isn't counted as the best other state. At least one more order whose period is longer than the shortest in its direction lies closer too, and isn't counted either. The list leaves out further states, from +43 up.", "The fillings of the 5f orbitals in these states weren't compared, so some of the difference between them may not be a coupling of the spins. A test from parallel spins can end in the filling that they have here, and so can't rule that out.", "Band gap (revPBE): none, so it is a metal. The density of states at the Fermi level, averaged over about 0.1 eV, is 1.86 per eV per atom. Its spin polarisation is 65%, in favour of the majority spin. Spin–orbit coupling, which is left out, splits the 5f bands of uranium, and DFT can miss strong correlation in them, so the real states at the Fermi level may be quite different."]}, "run_times": {"this_calculation": ["revPBE single point, 18 runs: from 1 s (2 atoms, 7×7×7 k-mesh, spin-polarised) to 9 s (8 atoms, 432 k-points, spin-polarised, light settings) on 4 vCPUs (AMD EPYC), summing to 69 s.", "revPBE single point, 2 runs (8 atoms, 2,000 k-points, spin-polarised): 11 to 22 s each on 16 vCPUs (AMD EPYC).", "revPBE relaxation, 5 runs (spin-polarised): from 12 s (2 atoms, 15×15×15 k-mesh, 6 steps) to 34 s (4 atoms, 864 k-points, 7 steps) on 4 vCPUs (AMD EPYC), summing to 1.8 min.", "revPBE relaxation, 2 runs (spin-polarised): 35 s (4 atoms, 4,000 k-points, 4 steps) and 46 s (8 atoms, 432 k-points, 6 steps) on 16 vCPUs (Intel Xeon).", "revPBE single point with band energies (2 atoms, 20×20×20 k-mesh, bands at 232 k-points, spin-polarised): 6 s on 4 vCPUs (AMD EPYC).", "Together these used 43 vCPU-minutes."]}}